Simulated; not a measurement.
{"title": "On CaF₂(111), one Ca atom takes 2 CO", "sort": "ligand addition", "process": "A model of a step in thermal atomic layer etching. Materials and reagents are varied systematically, so this pair needn't be a known or workable etch.", "surface": "CaF₂(111). The reacting atom is one of the top Ca atoms, chosen for its low coordination. It starts with 7 F as neighbours, of which no F is terminal.", "notation": "Each energy is that of its equation's right side less the left, so it's negative where energy is released. What isn't in square brackets is a gas.", "series": [{"series": "On fluorides and fluorinated surfaces, a metal atom takes 2 CO", "what_changes": "the surface", "here": "CaF₂(111)"}, {"series": "On the (111) face of a fluorite difluoride, a metal atom takes 2 CO", "what_changes": "the compound", "here": "CaF₂"}, {"series": "On CaF₂(111), one Ca atom takes 2 of a neutral base", "what_changes": "the ligand", "here": "CO"}, {"series": "On CaF₂(111), one Ca atom takes one CO after another", "what_changes": "their number", "here": 2}], "method": {"slab": "The slab was cut from the crystal, at r²SCAN+rVV10's lattice, as a stoichiometric and nonpolar one whose ending the learned potential PET-MAD chose. Both its sides were relaxed in r²SCAN+rVV10 before its lowest atoms were held. For this record DFT relaxed all but the 24 held atoms of the slab's 108 (Ca₃₆F₇₂), in a periodic cell of 13.27 by 13.27 Å at 60° (1.52 nm²) that is 27.5 Å high.", "dft": "Plane-wave PAW DFT in our DFT code, with a cutoff of 570 eV (around which the plane waves fade out), the Γ point alone, Gaussian smearing of 0.02 eV and a dipole correction. Each gas is one molecule in a box, at the same cutoff. Structures were converged on r²SCAN+rVV10's own forces, to 0.03 eV/Å unless a doubt says otherwise, by our optimiser, in which a learned potential only chooses the next point. Each energy is then a single point with a search for lower electronic states, magnetic ones included. The values in HSE06-D3(BJ), rev-vdW-DF2, RPBE and ωB97M-V are such single points on r²SCAN+rVV10's structures, and not those methods' own minima or saddles. RPBE has no dispersion term, so can put a state that dispersion binds, as it does a large adsorbed molecule, far too high.", "search": "Each changed surface was searched with the potential PET-MAD-S 1.6, learned from r²SCAN without spin, with D3(BJ) added, in 144 to 528 relaxations from random starts, short hot dynamics, ligands placed anew and hops of anions. Only forms in which every ligand is whole and bonded to the reacting atom, and no other metal atom has moved by over 1.6 Å, were counted. Those counts include a deeper search, from new starts and with more moves of anions, for the surface with 2 CO on its Ca atom and the surface without its Ca atom and 2 F. The vacancy was also searched without the limit on moves, which gained 0.1 eV at most. Molecules' shapes and spins were searched with the learned potential OrbMol-v2. DFT relaxed the lowest one or few of each, and its own lowest is given. A lower form may exist.", "crystal": "The bulk crystal is CaF₂ in the space group Fm-3m, relaxed in r²SCAN+rVV10, with a 7×7×7 mesh of k-points."}, "known_errors": ["This sort of step hasn't been checked against measurements on surfaces.", "A search with twice the effort and another seed led DFT to a form of one of the changed surfaces over 0.1 eV lower in 11 of 46 repeated cases (by up to 1.33 eV). Those repeats were made without any deeper search. On halides, slabs with 1.5 to 2.1 times the atoms changed 12 cases' energies by 0.076 eV on average (2.1% of their mean size), and by at most 0.22. VASP, on the same structures and where it found the same total moments, changed 26 cases' energies by 0.035 eV on average (1.3% of their mean size), and by at most 0.18. A finer k-mesh changed 24 cases' energies by 0.007 eV on average (0.2% of their mean size), and by at most 0.08.", "With two or more ligands on the atom, one search alone can miss a far lower form. ", "Molecules and crystals passed our check of the changes between like cases, against measured or tabulated enthalpies, which include the vibrations that these energies lack. r²SCAN+rVV10's mean errors, with their shares of the enthalpies' mean size, were 0.17 eV (5%) for 19 sublimations of halides, 0.10 eV (9%) for 13 gaseous dimers and adducts, 0.31 eV (33%) for 9 gas reactions that each exchange two to four F for Cl (half of it from InF₃ alone) and 0.33 eV (35%) for 4 reactions that form gaseous acetylacetonates. In the first two groups its values mostly lie above the enthalpies. On r²SCAN+rVV10's structures the four shares were 4, 8, 50 and 52% in HSE06-D3(BJ); 11, 10, 39 and 46% in rev-vdW-DF2; 43, 42, 41 and 53% in RPBE; 4, 5, 35 and 24% in ωB97M-V.", "Energies are electronic ones, extrapolated to no smearing, with no zero-point, thermal or entropy terms and no spin–orbit coupling. They hold for this slab and coverage, and the slab's size wasn't varied for this case.", "These are differences between minima. No barrier was calculated, nor any decomposition of the ligands, and each gas is the one written molecule, though some would condense or form larger ones."], "values": [{"quantity": "energy to take up the last ligand", "definition": "[the surface with 1 CO on its Ca atom] + CO → [the surface with 2 CO on its Ca atom]", "eV": {"r²SCAN+rVV10": 2.69, "HSE06-D3(BJ)": 2.78, "rev-vdW-DF2": 2.59, "RPBE": 2.86, "ωB97M-V": 2.91}, "agreement": "The 4 methods with dispersion agree on the sign, and span 0.32 eV, or 12% of r²SCAN+rVV10's value. RPBE, without dispersion, has the same sign as r²SCAN+rVV10."}, {"quantity": "energy for the atom to leave with its ligands", "definition": "[the surface with 2 CO on its Ca atom] → [the surface without its Ca atom and 2 F] + CaF₂(CO)₂", "eV": {"r²SCAN+rVV10": 3.33, "HSE06-D3(BJ)": 3.25, "rev-vdW-DF2": 2.84, "RPBE": 1.4, "ωB97M-V": 3.35}, "agreement": "The 4 methods with dispersion agree on the sign, and span 0.51 eV, or 15% of r²SCAN+rVV10's value. RPBE, without dispersion, has the same sign as r²SCAN+rVV10."}, {"quantity": "energy for the atom to leave as its plain halide", "definition": "[the starting surface] → [the surface without its Ca atom and 2 F] + CaF₂", "eV": {"r²SCAN+rVV10": 6.55, "HSE06-D3(BJ)": 6.46, "rev-vdW-DF2": 5.92, "RPBE": 4.75, "ωB97M-V": 6.66}, "agreement": "The 4 methods with dispersion agree on the sign, and span 0.74 eV, or 11% of r²SCAN+rVV10's value. RPBE, without dispersion, has the same sign as r²SCAN+rVV10."}, {"quantity": "energy of the whole removal from this site", "definition": "[the starting surface] + 2 CO → [the surface without its Ca atom and 2 F] + CaF₂(CO)₂", "eV": {"r²SCAN+rVV10": 5.78, "HSE06-D3(BJ)": 5.77, "rev-vdW-DF2": 5.22, "RPBE": 4.26, "ωB97M-V": 6.03}, "agreement": "The 4 methods with dispersion agree on the sign, and span 0.81 eV, or 14% of r²SCAN+rVV10's value. RPBE, without dispersion, has the same sign as r²SCAN+rVV10."}, {"quantity": "energy of the whole removal from the bulk crystal", "definition": "[one Ca atom's share of the bulk crystal] + 2 CO → CaF₂(CO)₂", "eV": {"r²SCAN+rVV10": 3.84, "HSE06-D3(BJ)": 3.89, "rev-vdW-DF2": 3.43, "RPBE": 2.71, "ωB97M-V": 3.97}, "agreement": "The 4 methods with dispersion agree on the sign, and span 0.54 eV, or 14% of r²SCAN+rVV10's value. RPBE, without dispersion, has the same sign as r²SCAN+rVV10."}], "notes": ["In the search for the surface with 2 CO on its Ca atom, the learned potential met a form 2.96 eV below its own lowest, in which a ligand was no longer bonded to the reacting atom, and which DFT didn't calculate. That form was passed over, so the state may be metastable.", "With 2 CO, a CO is bound side-on, by its O too.", "In r²SCAN+rVV10 the last CO's uptake costs energy. Only forms that hold it on this Ca atom were counted, so that state may be a forced one, whose energy includes the cost of opening the site, or a lower form was missed. The bonds that tie the atom to the surface fall from 7 to 4."], "states": {"about": "All of these are r²SCAN+rVV10's, unless a key names another method. An atom's number is its place in the cell, and a bonded neighbour is any atom within about 1.3 times the sum of the covalent radii. A slab's gap and edges are those of the whole thin slab at its k-points, surface states and underside included, so they aren't the material's own. Where a molecule has no bound empty level, its LUMO is a state of its box. The dipole is the whole cell's, and is positive where its positive end is on top. Numbers differ from state to state. Positions are those of the reacting atom, its ligands and their bonded neighbours, or of the atoms around a vacancy, with the vacuum along +z.", "each": [{"state": "the starting surface", "formula": "Ca₃₆F₇₂", "bonded_neighbours_Å": {"Ca16": "F64 2.33, F96 2.35, F65 2.35, F86 2.35, F84 2.35, F67 2.35, F87 2.35"}, "bonds_that_tie_it_to_the_surface_Å": {"Ca16": [2.33, 2.35, 2.35, 2.35, 2.35, 2.35, 2.35]}, "bader_charges_e": {"Ca16": 1.7}, "gap_eV": {"r²SCAN+rVV10": 7.54, "HSE06-D3(BJ)": 8.63}, "band_edges_from_the_vacuum_eV": {"r²SCAN+rVV10": {"highest_filled": -8.5, "lowest_empty": -0.96}, "HSE06-D3(BJ)": {"highest_filled": -9.56, "lowest_empty": -0.93}}, "dipole_e_Å": 0.03, "positions_Å": "Ca16 9.95 9.58 13.05; F64 9.95 9.58 10.71; F65 7.74 9.58 12.25; F67 11.06 7.66 12.26; F84 11.06 11.49 12.26; F86 8.85 7.66 13.84; F87 12.16 9.58 13.84; F96 8.85 11.49 13.85"}, {"state": "the surface with 1 CO on its Ca atom", "formula": "Ca₃₆COF₇₂", "bonded_neighbours_Å": {"Ca16": "F67 2.35, F65 2.35, F84 2.35, F64 2.36, F86 2.37, F87 2.37, F96 2.40, C109 2.78"}, "bonds_that_tie_it_to_the_surface_Å": {"Ca16": [2.35, 2.35, 2.35, 2.36, 2.37, 2.37, 2.4]}, "ligands'_bonds_to_metal_atoms_Å": ["CO: C109–Ca16 2.78"], "rise_from_its_starting_place_Å": 0.04, "bader_charges_e": {"Ca16": 1.69, "C109": 1.2, "sum over the ligands": 0.01}, "gap_eV": {"r²SCAN+rVV10": 6.38, "HSE06-D3(BJ)": 8.01}, "dipole_e_Å": 0.09}, {"state": "the surface with 2 CO on its Ca atom", "formula": "Ca₃₆C₂O₂F₇₂", "other_starts_relaxed_by_dft_lie_higher_by_eV": [0.0, 0.09, 0.09], "bonded_neighbours_Å": {"Ca16": "F96 2.09, F86 2.23, F84 2.25, F65 2.30, C109 2.53, C111 2.80"}, "bonds_that_tie_it_to_the_surface_Å": {"Ca16": [2.09, 2.23, 2.25, 2.3]}, "ligands'_bonds_to_metal_atoms_Å": ["CO: C109–Ca16 2.53, O110–Ca32 2.55, O110–Ca34 2.53", "CO: C111–Ca16 2.80"], "rise_from_its_starting_place_Å": 1.55, "bader_charges_e": {"Ca16": 1.64, "C109": 1.25, "C111": 1.18, "sum over the ligands": -0.04}, "gap_eV": {"r²SCAN+rVV10": 4.83, "HSE06-D3(BJ)": 6.44}, "band_edges_from_the_vacuum_eV": {"r²SCAN+rVV10": {"highest_filled": -7.55, "lowest_empty": -2.72}, "HSE06-D3(BJ)": {"highest_filled": -8.63, "lowest_empty": -2.18}}, "dipole_e_Å": 0.08, "positions_Å": "Ca16 8.83 9.60 14.60; Ca32 11.06 11.47 9.80; Ca34 13.50 11.49 13.13; F65 7.79 9.56 12.55; F84 9.17 11.73 13.97; F86 8.57 7.42 14.21; F96 7.14 10.65 15.25; C109 10.68 10.13 12.97; O110 11.20 10.87 12.28; C111 11.01 9.49 16.34; O112 11.86 9.49 17.07"}, {"state": "CO", "formula": "CO", "bader_charges_e": {"C1": 1.21}}, {"state": "the surface without its Ca atom and 2 F", "formula": "Ca₃₅F₇₀", "other_starts_relaxed_by_dft_lie_higher_by_eV": [0.26, 0.45], "bonded_neighbours_Å": {"F64": "Ca30 2.25, Ca35 2.25, Ca14 2.38", "F63": "Ca14 2.24, Ca31 2.25, Ca15 2.25", "F66": "Ca21 2.21, Ca23 2.29, Ca15 2.33", "F83": "Ca32 2.21, Ca33 2.29, Ca31 2.33", "F93": "Ca33 2.21, Ca23 2.21", "Ca23": "F93 2.21, F66 2.29, F84 2.37, F37 2.38, F44 2.39, F48 2.43, F86 2.49", "Ca33": "F93 2.21, F83 2.29, F85 2.37, F72 2.38, F44 2.39, F70 2.43, F92 2.49", "Ca35": "F71 2.22, F64 2.25, F74 2.26, F87 2.30, F78 2.31, F90 2.33"}, "gap_eV": {"r²SCAN+rVV10": 6.36, "HSE06-D3(BJ)": 7.39}, "dipole_e_Å": 0.2, "positions_Å": "Ca23 -0.04 7.70 13.10; Ca33 -0.04 11.45 13.10; Ca35 6.43 11.42 12.96; F63 9.95 9.58 10.56; F64 7.56 9.57 12.35; F66 -2.18 7.48 12.32; F83 -2.18 11.68 12.31; F93 -0.58 9.58 14.14"}, {"state": "CaF₂(CO)₂", "formula": "CaC₂O₂F₂", "bonded_neighbours_Å": {"Ca1": "F3 2.02, F2 2.02, C6 2.69, C4 2.69"}, "bader_charges_e": {"Ca1": 1.63, "F2": -0.8, "F3": -0.8, "C4": 1.16, "C6": 1.16}, "homo_lumo_gap_eV": {"r²SCAN+rVV10": 4.71, "HSE06-D3(BJ)": 6.16}, "positions_Å": "Ca1 8.49 7.74 9.51; F2 6.55 7.51 9.02; F3 9.96 6.69 10.40; C4 9.90 9.05 11.39; O5 10.67 9.17 12.20; C6 7.83 8.34 6.97; O7 7.15 8.43 6.08"}, {"state": "CaF₂", "formula": "CaF₂", "bonded_neighbours_Å": {"Ca1": "F3 1.98, F2 1.98"}, "bader_charges_e": {"Ca1": 1.65, "F3": -0.82}}]}, "run_times": ["r²SCAN+rVV10 relaxation in our DFT code, with the learned potential PET-MAD choosing the steps, 12 runs (105 to 112 atoms): 29 to 181 s each on 16 vCPUs (AMD EPYC, Intel Xeon).", "r²SCAN+rVV10 single point in our DFT code, with a search for lower electronic states, 12 runs (105 to 112 atoms): 48 to 223 s each on 16 vCPUs (AMD EPYC, Intel Xeon, Intel Xeon 6975P-C).", "search for low forms with the learned potential PET-MAD and D3(BJ), 7 runs (105 to 112 atoms): 1,254 to 3,940 s each on 16 vCPUs (AMD EPYC, Intel Xeon).", "search for low forms with the learned potential PET-MAD and D3(BJ) (108 atoms): 2,636 s on 32 vCPUs (AMD EPYC).", "rev-vdW-DF2 single point in our DFT code, with a search for lower electronic states, 5 runs (105 to 112 atoms): 33 to 101 s each on 16 vCPUs (AMD EPYC, AMD EPYC 9755, Intel Xeon 6975P-C).", "RPBE single point in our DFT code, with a search for lower electronic states, 5 runs (105 to 112 atoms): 28 to 71 s each on 16 vCPUs (AMD EPYC, Intel Xeon 6975P-C).", "HSE06-D3(BJ) single point in our DFT code, with a search for lower electronic states, 2 runs (108 to 112 atoms): 13 to 16 s each on one H100.", "ωB97M-V single point in our DFT code, with a search for lower electronic states, 3 runs (105 to 108 atoms): 31 to 35 s each on one H200.", "HSE06-D3(BJ) single point in our DFT code, with a search for lower electronic states (110 atoms): 361 s on 16 vCPUs (AMD EPYC 9755).", "ωB97M-V single point in our DFT code, with a search for lower electronic states (110 atoms): 2,109 s on 16 vCPUs (Intel Xeon 6975P-C).", "ωB97M-V single point in our DFT code, with a search for lower electronic states (112 atoms): 48 s on one H100.", "search for a molecule's low forms with the learned potential OrbMol-v2, 3 runs (3 to 7 atoms): 7 to 23 s each on 8 vCPUs (AMD EPYC).", "r²SCAN+rVV10 relaxation of a molecule in our DFT code, with the learned potential OrbMol-v2 choosing the steps, 3 runs (2 to 7 atoms): 11 to 42 s each on 16 vCPUs (AMD EPYC, Intel Xeon).", "r²SCAN+rVV10 single point of a molecule in our DFT code, with a search for lower electronic states, 3 runs (2 to 7 atoms): 32 to 66 s each on 8 vCPUs (AMD EPYC).", "rev-vdW-DF2 single point of a molecule in our DFT code, with a search for lower electronic states, 3 runs (2 to 7 atoms): 18 to 74 s each on 8 vCPUs (AMD EPYC, AMD EPYC 9755).", "RPBE single point of a molecule in our DFT code, with a search for lower electronic states, 3 runs (2 to 7 atoms): 10 to 25 s each on 8 vCPUs (AMD EPYC).", "HSE06-D3(BJ) single point of a molecule in our DFT code, with a search for lower electronic states, 2 runs (2 to 3 atoms): 18 to 27 s each on 8 vCPUs (AMD EPYC).", "ωB97M-V single point of a molecule in our DFT code, with a search for lower electronic states, 2 runs (2 to 3 atoms): 57 to 92 s each on 8 vCPUs (AMD EPYC).", "HSE06-D3(BJ) single point in our DFT code, with a search for lower electronic states, 2 runs (105 atoms): 15 to 19 s each on one H200.", "HSE06-D3(BJ) single point of a molecule in our DFT code, with a search for lower electronic states (7 atoms): 31 s on 16 vCPUs (AMD EPYC).", "ωB97M-V single point of a molecule in our DFT code, with a search for lower electronic states (7 atoms): 147 s on 16 vCPUs (AMD EPYC 9755).", "r²SCAN+rVV10 single point of the bulk crystal in our DFT code, with a search for lower electronic states (3 atoms): 4 s on 16 vCPUs (AMD EPYC).", "rev-vdW-DF2 single point of the bulk crystal in our DFT code, with a search for lower electronic states (3 atoms): 3 s on 16 vCPUs (AMD EPYC).", "RPBE single point of the bulk crystal in our DFT code, with a search for lower electronic states (3 atoms): 4 s on 16 vCPUs (AMD EPYC).", "HSE06-D3(BJ) single point of the bulk crystal in our DFT code, with a search for lower electronic states (3 atoms): 34 s on 16 vCPUs (AMD EPYC).", "ωB97M-V single point of the bulk crystal in our DFT code, with a search for lower electronic states (3 atoms): 17 s on one H200."]}